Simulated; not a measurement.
{"formula": "CaV2O5", "space_group": "Cmcm", "property": "magnetic ordering temperature, exchange couplings and magnons", "method": {"name": "r²SCAN+U (U = 1 eV on V) fit to collinear orders' energies, with a classical Monte Carlo", "program": "The DFT code and UppASD 6.0.2", "known_error": "On oxides and fluorides with a U it was mostly too low, and came within a quarter of the measured ordering temperature for 7 of 9 in our first test but only 1 of 11 in a second, where it gave 0.1 to 2 times the measured one, and it was far too high for a ferromagnetic iodide."}, "notes": ["These values belong to the calculated collinear order, which may well not be the real one, and another order would have others.", "The couplings are from the energies of collinear orders, with the relaxed crystal held. 13 runs were made, in cells of up to 32 atoms. The k-meshes have 24 to 48 points.", "The Curie–Weiss temperature is much rougher than an ordering temperature, and can have the wrong sign where couplings compete.", "A coupling's neighbours are the number of such pairs that an atom of its first site has, on average.", "With the same couplings, quantum spins S would have mean-field and Curie–Weiss temperatures (S + 1)/S times as large as these classical ones.", "With a U the couplings and magnons may still be too strong. Classical spins order too low, which can hide that in the temperature.", "The remaining notes are on the crystal's structure and ground state.", "r²SCAN+U can choose the wrong magnetic order, or give one to a crystal that really has none.", "A U can give moments to a compound with one d electron that really has none, as it does the metal SrVO₃, and VO₂, whose ions really pair."], "caution": "Some of these results are doubtful; see the notes after them.", "values": {"neel_temperature_K": 6.8, "mean_field_temperature_K": 53, "curie_weiss_temperature_K": 0.46, "model_keeps_the_order": null, "magnon_bandwidth_meV": null, "mean_spins_with_what_they_induce_μB": {"V": 1.0}, "chief_couplings": [{"pair": "V–V", "distance_Å": 3.03, "neighbours": 2, "spins": "parallel", "J_meV": 5.25}, {"pair": "V–V", "distance_Å": 3.43, "neighbours": 1, "spins": "opposed", "J_meV": -6.14}, {"pair": "V–V", "distance_Å": 3.74, "neighbours": 2, "spins": "parallel", "J_meV": -1.81}, {"pair": "V–V", "distance_Å": 5.08, "neighbours": 2, "spins": "opposed", "J_meV": -0.32}]}, "structure": {"cell": {"a": 3.744, "b": 11.037, "c": 11.163}, "sites": [["Ca", "4c", 0, 0.1016, 0.25], ["V", "8f", 0, 0.203, 0.5962], ["O", "4c", 0, 0.7126, 0.25], ["O", "8f", 0, 0.0577, 0.6181], ["O", "8f", 0, 0.2389, 0.0749]], "relaxed_in": "r²SCAN+U (U = 1 eV on V)", "starting_structure": "a calculated one from the Alexandria database"}, "ground_state": {"method": "r²SCAN+U", "program": "dft", "energy_above_hull_meV_per_atom": 67, "magnetic_order": "antiferromagnetic"}, "notes_on_the_results": {"notes": ["They are fitted to E = −Σ J e·e over pairs of unit vectors, so a positive J favours parallel spins. There are 7 couplings, out to 6.0 Å, which take in those of longer bonds. Of the couplings, 3 are too small to tell from none, and taken as none. The fit misses the energies by 0.08 meV per spin, where those energies span 17 meV per spin.", "All of one atom's couplings add up to: V +13.7 meV. In such a sum each counts as positive where it favours this order. In the model, parallel spins lie 6.8 meV per spin above this order, with the structure held.", "Cooled in UppASD, the model ends in a spiral or canted state, 0.04 meV per spin below this order. That gain is 0.6% of the cooled state's energy. In that state the V–V pairs at 3.03 Å that are parallel in this order have a mean cosine of +0.89, and the V–V pairs at 3.74 Å that are parallel in this order have a mean cosine of +0.57. The gain is under twice what the fit misses its own energies by, so it doesn't show which state is really lower.", "In a classical Monte Carlo (UppASD) the cooled state orders at 6.8 K, against 53 K in mean field. That state isn't the collinear order that was calculated, but is nearly level with it and has no net moment either, so its temperatures are taken for the crystal's. In one direction its order has next to no stiffness, since its layers or chains are hardly coupled or since couplings cancel, and a lone layer or chain of such spins never quite orders. So the Monte Carlo's figure is only an estimate: the temperature at which the order spreads across the finite sample that was simulated, or across one of its layers. Whether and where the real crystal orders would depend on its anisotropy and on quantum fluctuations, which are left out.", "The remaining notes are on the crystal's structure and ground state.", "The crystal lies 67 meV per atom above another structure of this formula, one from the Materials Project in space group Pmmn."]}, "run_times": {"this_property": ["r²SCAN+U single point, 9 runs (spin-polarised): from 17 s (16 atoms, 48 k-points) to 35 s (32 atoms, 24 k-points) on 4 vCPUs (AMD EPYC), summing to 3.8 min.", "r²SCAN+U single point, 4 runs (32 atoms, 24 k-points, spin-polarised): 11 to 15 s each on 16 vCPUs (AMD EPYC), summing to 53 s.", "UppASD, classical Heisenberg Monte Carlo temperature scan with the model's ground state (4 spins and 14 couplings per cell, supercells of some thousands of spins): 48 s on 16 vCPUs (AMD EPYC).", "Together these used 42 vCPU-minutes."]}}